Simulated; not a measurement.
{"formula": "Ca2MnO4", "space_group": "Cmce", "property": "refractive index and optical absorption", "method": {"name": "r²SCAN+U by independent particles, moved to HSE06's gap, without excitons, local fields, phonons or spin–orbit coupling", "program": "dft", "known_error": "We have no test on magnets, and in our tests on 54 other crystals with direct gaps over 1.2 eV, it missed the refractive index measured below the gap by 3% on average."}, "notes": ["In a magnet one shift for all transitions is crude, and those within an ion's own shell, which colour many such crystals, are missing.", "The onsets share the error of HSE06's gap. In our tests on 44 magnetic insulators of 3d metals, HSE06 missed the measured gap, mostly an edge of absorption, by 0.7 eV on average, and was usually too wide.", "Coordinates of k are in the reciprocal axes of the conventional cell.", "The remaining notes are on the crystal's structure and ground state.", "In our tests on oxides, the gap in r²SCAN with a U missed measured ones by 0.5 eV on average, and was about as often too wide as too narrow.", "r²SCAN+U can choose the wrong magnetic order, or give one to a crystal that really has none."], "structure": {"cell": {"a": 12.068, "b": 5.169, "c": 5.169}, "sites": [["Ca", "8d", 0.3514, 0, 0], ["Mn", "4a", 0, 0, 0], ["O", "8d", 0.161, 0, 0], ["O", "8f", 0, 0.2053, 0.2947]], "relaxed_in": "r²SCAN+U (U = 1.7 eV on Mn)", "starting_structure": "a calculated one from the Open Quantum Materials Database"}, "values": {"refractive_index_at_long_wavelengths": 2.2, "electronic_permittivity": 4.86, "refractive_index_at_589_nm": 2.33, "refractive_index_at_589_nm_by_polarisation": {"along a": 2.31, "along b": 2.34, "along c": 2.34}, "birefringence_at_long_wavelengths": 0.004, "birefringence_at_589_nm": 0.028, "abbe_number": null, "onset_of_direct_absorption_at_1_per_μm_eV": 2.94, "onset_above_band_gap_eV": 0.24, "onset_of_direct_absorption_at_10_per_μm_eV": 3.48, "direct_absorption_at_589_nm_per_μm": 0, "efficiency_of_an_ideal_solar_cell_0.5_μm_thick_by_direct_absorption_percent": 5.2}, "ground_state": {"method": "r²SCAN+U", "program": "dft", "energy_above_hull_meV_per_atom": 0, "magnetic_order": "antiferromagnetic"}, "notes_on_the_results": {"notes": ["Every transition is moved up by 1.11 eV, which makes the least direct gap 2.70 eV, as in HSE06. That is also its band gap.", "The transition across r²SCAN+U's least direct gap, at the zone-boundary point k = (1, 0, 0), is forbidden or nearly so: its Kane energy 2|p|²/m is under 0.01 eV. The first transition at that point whose mean Kane energy is 1 eV or more lies 0.42 eV higher.", "Some polarisation reaches 1 per μm at 2.92 eV, and at 3.54 eV all of them do, a spread of 0.62 eV. By axis, it is first reached at 3.54 eV along a, 2.94 eV along b and 2.92 eV along c.", "Up to 10 eV, the mean ε₂, smoothed by 0.1 eV, has 5 peaks, of which the lowest in energy and the most prominent are 3.2 at 3.8 eV, 4.4 at 4.4 eV, 5.0 at 5.6 eV and 4.3 at 7.1 eV.", "The mean index rises by 0.1185 from 656 to 486 nm, for an Abbe number of 11.2, which doesn't count, since the crystal absorbs at or near those wavelengths.", "Sunlight (AM1.5G) offers 4.0 mA/cm² above the band gap of 2.70 eV, of which a film 500 nm thick on a mirror, with no reflection at its front, absorbs 2.4. With only the radiative loss of a perfect absorber with that gap, a film's efficiency would be 5.2%."]}, "run_times": {"this_property": ["HSE06 single point with band energies (14 atoms, 48 k-points, bands at 2 k-points, spin-polarised): 28 s on 16 vCPUs (AMD EPYC).", "r²SCAN+U single point with independent-particle optics (14 atoms, 216 k-points, 108-point k-mesh for the optics, 127 bands, k·p interpolation between the k-points, spin-polarised): 51 s on 16 vCPUs (AMD EPYC).", "r²SCAN+U single point with independent-particle optics (14 atoms, 216 k-points, 1 k-point for the optics, 50 empty bands, spin-polarised): 30 s on 16 vCPUs (AMD EPYC).", "Together these used 29 vCPU-minutes."]}}